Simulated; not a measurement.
{"formula": "LaRhSb", "space_group": "I4_1md", "property": "plasma frequency and Fermi velocity", "method": {"name": "r²SCAN+rVV10", "program": "The DFT code and BoltzTraP2 26.3.1", "known_error": "In our tests on 28 metals, its plasma frequencies missed the measured ones by 13% in the median and were mostly too high, most of all in the magnets Fe and FeSn, at 1.7 and 2.6 times the measured."}, "notes": ["BoltzTraP2 interpolated the bands from 157 irreducible k-points. The sums over the Fermi surface are at 300 K, without spin–orbit coupling. The plasma frequency is Drude's, unscreened. All electrons are taken to have one mean free path λ, which isn't calculated. Correlations that make electrons heavier are left out."], "caution": "The crystal's structure or ground state is in some doubt; see the notes after the results.", "values": {"plasma_frequency_eV": 2.72, "rms_fermi_velocity_1e5_m_per_s": 3.7, "resistivity_times_mean_free_path_1e-16_ohm_m2": 26.3, "lowest_plasma_frequency_eV": 2.06, "highest_plasma_frequency_eV": 3.0, "resistivity_times_mean_free_path_along_best_axis_1e-16_ohm_m2": 22.5, "resistivity_times_mean_free_path_along_worst_axis_1e-16_ohm_m2": 39.7}, "structure": {"cell": {"a": 4.266, "c": 16.386}, "sites": [["La", "4a", 0, 0, 0], ["Rh", "4a", 0, 0, 0.4322], ["Sb", "4a", 0, 0, 0.5906]], "relaxed_in": "r²SCAN+rVV10", "starting_structure": "a calculated one from the Alexandria database"}, "ground_state": {"method": "r²SCAN+rVV10", "program": "dft", "energy_above_hull_meV_per_atom": 19, "magnetic_order": "none"}, "notes_on_the_results": {"notes": ["The plasma frequency is 3.00 eV in the ab plane and 2.06 along c, with a root mean square of 2.72. On their own k-mesh, these sums have 0.51 states per eV and atom at the Fermi level.", "The resistivity times λ is 22.5 × 10⁻¹⁶ Ω m² in the ab plane and 39.7 along c, with a harmonic mean of 26.3.", "The remaining notes are on the crystal's structure and ground state.", "The crystal lies 19 meV per atom above another structure of this formula, one from the Materials Project in space group Pnma."]}, "run_times": {"this_property": ["r²SCAN+rVV10 single point with band energies (6 atoms, 400 k-points, bands at 60 k-points): 26 s on 4 vCPUs (Intel Xeon).", "r²SCAN+rVV10 single point with band energies, 2 runs (6 atoms, 400 k-points): 14 s (bands at 157 k-points) and 15 s (bands at 320 k-points) on 16 vCPUs (Intel Xeon).", "BoltzTraP2, band interpolation and Boltzmann transport, 2 runs (6 atoms, 5 bands): 3 s (60 irreducible k-points) and 3 s (157 irreducible k-points) on 4 vCPUs (AMD EPYC).", "Together these used 9.9 vCPU-minutes."]}}